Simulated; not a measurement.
{"formula": "AuRuF6", "space_group": "C2/m", "property": "band gap", "method": {"name": "HSE06, without phonons or spin–orbit coupling", "program": "dft", "known_error": "In our one test on a magnet of a 4d or 5d metal HSE06's gap was about 2 eV wider than the measured one, and in 44 magnetic insulators of 3d metals it missed by 0.7 eV on average."}, "notes": ["Whether the gap is direct is judged in the zone of the magnetic cell, which is twice as large as the crystal's primitive cell and folds its bands.", "Spin–orbit coupling, which is left out, may change this gap.", "The remaining notes are on the crystal's structure and ground state.", "The magnetic orders were compared without spin–orbit coupling, which is strong on Ru, and can change which is lowest.", "r²SCAN+rVV10 can choose the wrong magnetic order, or give one to a crystal that really has none."], "structure": {"cell": {"a": 5.824, "b": 7.724, "c": 4.793, "beta": 94.38}, "sites": [["Au", "2a", 0, 0, 0], ["Ru", "2d", 0, 0.5, 0.5], ["F", "4i", 0.2071, 0, 0.6509], ["F", "8j", 0.1121, 0.3322, 0.7558]], "relaxed_in": "r²SCAN+rVV10", "starting_structure": "a calculated one from the Alexandria database"}, "values": {"band_gap_eV": 1.23, "gap_type": "indirect", "least_direct_gap_eV": 1.28, "band_gap_with_spin_orbit_eV": null}, "ground_state": {"method": "r²SCAN+rVV10", "program": "dft", "energy_above_hull_meV_per_atom": 57, "band_gap_eV": 0.51, "band_gap_with_spin_orbit_eV": 0.34, "magnetic_order": "antiferromagnetic"}, "notes_on_the_results": {"notes": ["HSE06 with spin–orbit coupling isn't set up here for magnets. The change that the coupling makes in r²SCAN+rVV10 would leave a gap of 1.06 eV, but what it does to this partly filled shell there needn't hold in HSE06."]}, "run_times": {"this_property": ["HSE06 single point with band energies (16 atoms, 45 k-points, bands at 7 k-points, spin-polarised): 50 s on 16 vCPUs (AMD EPYC)."]}}